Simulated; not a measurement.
{"formula": "Sr3TeS2", "space_group": "P-3m1", "property": "effective masses", "method": {"name": "r²SCAN+rVV10 without spin–orbit coupling or phonons, as the bare bands' conductivity masses, averaged over each edge's carriers at 300 K", "program": "The DFT code and BoltzTraP2 26.3.1", "known_error": "In our tests against HSE06 with spin–orbit coupling, r²SCAN's mean masses were 8% off for the electrons of 12 semiconductors and 13% off for the holes of nine, which were mostly too light."}, "notes": ["A carrier's mass is the harmonic mean over directions.", "The distance to the next band is the least at one k-point, among the states within 0.1 eV of the edge.", "Spin–orbit coupling on its heavy atoms can change the masses markedly.", "Spin–orbit coupling splits a degenerate valence top, and can make the holes' density-of-states mass lighter.", "The remaining notes are on the crystal's structure and ground state.", "The gap in r²SCAN+rVV10 is typically 20 to 30% too narrow, by our tests.", "With spin–orbit coupling a gap in r²SCAN+rVV10 is usually too narrow, so it needn't be nearer the real one than the gap without."], "structure": {"cell": {"a": 4.396, "c": 10.84}, "sites": [["Sr", "1a", 0, 0, 0], ["Sr", "2d", "1/3", "2/3", 0.3116], ["Te", "1b", 0, 0, 0.5], ["S", "2d", "1/3", "2/3", 0.8441]], "relaxed_in": "r²SCAN+rVV10", "starting_structure": "a calculated one from the Open Quantum Materials Database"}, "values": {"electron_mass_mₑ": 0.4, "electron_masses_by_direction_mₑ": {"in the ab plane": 0.4, "along c": 0.42}, "electron_density_of_states_mass_mₑ": 1.0, "effective_density_of_conduction_states_at_300_K_per_cm3": 2.5e+19, "conduction_bottom_at": "M", "distance_to_the_next_conduction_band_eV": 1.53, "hole_mass_mₑ": 1.0, "hole_masses_by_direction_mₑ": {"in the ab plane": 0.75, "along c": 4.6}, "hole_density_of_states_mass_mₑ": 1.8, "effective_density_of_valence_states_at_300_K_per_cm3": 6.2e+19, "valence_top_at": "Γ", "distance_to_the_next_valence_band_eV": 0.0}, "ground_state": {"method": "r²SCAN+rVV10", "program": "dft", "energy_above_hull_meV_per_atom": 37, "magnetic_order": "none"}, "notes_on_the_results": {"notes": ["Two bands meet at the valence top."]}, "run_times": {"this_property": ["r²SCAN+rVV10 single point with band energies, 2 runs (6 atoms, 81 k-points): 9 s (bands at 54 k-points) and 11 s (bands at 50 k-points) on 4 vCPUs (AMD EPYC).", "r²SCAN+rVV10 single point with band energies, 4 runs (6 atoms, 81 k-points): from 6 s to 12 s (both of those: bands at 320 k-points) on 16 vCPUs (AMD EPYC), summing to 33 s.", "BoltzTraP2, band interpolation and Boltzmann transport (6 atoms, 3 bands, 511 irreducible k-points): 37 s on 4 vCPUs (AMD EPYC).", "Together these used 13 vCPU-minutes."]}}